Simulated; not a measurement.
{"formula": "ZnSe", "space_group": "F-43m", "property": "a dopant's or impurity's charge states, levels and formation energy", "of": {"defect": "Ir on Zn's site"}, "series": ["Guests on Zn's site in ZnSe (F-43m)", "Ir on Zn's site in different crystals"], "results": {"r²SCAN": {"method": {"name": "r²SCAN supercell at one k-point, searched from several starting structures in PBEsol, corrected for its size, and set against HSE06's band edges, with the energies of the states that are stable or nearly so from a larger supercell of 128 atoms", "program": "VASP 6.6.1 for the supercells and the alignment of the band edges, and our DFT code for the host's permittivities, gap in HSE06 and competing phases, with our own scripts for the search, the relaxations and the size correction", "known_error": "As it's run here, against 33 measured levels of 4d and 5d metals on a site (21 in Si or Ge), this method was 0.18 eV off on average, or 14% of the gap (35% at worst), and mostly too high, where guessing mid-gap is 26% off. Any that it didn't find in the gap (5) count as at its edge. That passed our mark. The tests of the method as it's run here weren't blind: the calculation, and our rules for which values count, were refined after results on those cases had been seen, though nothing was fitted to them. Formation energies were checked only for 8 interstitial 3d metals in Si, and were 0.43 eV (16%) from measured ones on average, and mostly too low.", "formation_energies": "They are VASP's, all raised by 0.02 eV, which is our DFT code's difference from it on single points at a charge of 0, each with its own elements. That is because VASP's PAW files here are lighter."}, "values": {"host_band_gap_in_HSE06_eV": 2.42, "stable_charges": [2, 1, 0, -1], "transition_levels": [{"charges": "+2/+1", "above_valence_band_eV": 0.33, "below_conduction_band_eV": 2.09}, {"charges": "+1/0", "above_valence_band_eV": 0.8, "below_conduction_band_eV": 1.62}, {"charges": "0/-1", "above_valence_band_eV": 2.09, "below_conduction_band_eV": 0.33}], "formation_energy_with_fermi_level_at_valence_band_top_eV": {"+3": 1.64, "+2": 1.34, "+1": 1.67, "0": 2.47, "-1": 4.56, "-2": 7.17}, "formation_energy_with_fermi_level_in_mid_gap_eV": 2.47, "growth_for_these_energies": {"favours_the_defect": "most", "chemical_potentials_from_elements_at_0_K_eV": {"Ir": 0.0, "Zn": -1.08}, "in_equilibrium_with": ["elemental Ir", "solid IrSe₂ from the Materials Project"]}, "unpaired_electrons": {"+2": 1, "+1": null, "0": 3, "-1": 2}, "capture_of_a_carrier": {"charge_before": 1, "captures": "electron", "zero_phonon_line_eV": 1.62, "relaxation_energy_eV": 0.23, "mean_phonon_energy_meV": 23, "huang_rhys_factor": 9.8, "classical_barrier_to_nonradiative_capture_eV": 2.12, "emission_peak_if_radiative_eV": 1.39, "emission_width_at_300_K_eV": 0.26}}, "bader_charges": {"method": "Bader's partition of r²SCAN's density in our DFT code, on VASP's structures and spins, in units of e. They are usually much smaller than formal charges.", "by_the_cell's_charge": {"+2": {"guest": 0.32, "atom_that_it_replaces": 0.84, "nearest_neighbours": [{"element": "Se", "count": 4, "mean_charge": -0.51, "in_the_perfect_crystal": -0.84}]}, "+1": {"guest": 0.29, "atom_that_it_replaces": 0.84, "nearest_neighbours": [{"element": "Se", "count": 4, "mean_charge": -0.6, "in_the_perfect_crystal": -0.84}]}, "0": {"guest": 0.25, "atom_that_it_replaces": 0.84, "nearest_neighbours": [{"element": "Se", "count": 4, "mean_charge": -0.69, "in_the_perfect_crystal": -0.84}]}, "−1": {"guest": 0.01, "atom_that_it_replaces": 0.84, "nearest_neighbours": [{"element": "Se", "count": 4, "mean_charge": -0.71, "in_the_perfect_crystal": -0.84}]}}}, "second_code": {"method": "Our DFT code repeated the stable states in r²SCAN as single points on VASP's structures and spins, with its own PAW files and its own energies of the elements. It then searched each for a lower electronic state, with the spin free and the atoms held. The structures, the band edges, any change in a larger supercell and any hydrogen-like estimate are taken from the first calculation, so those aren't checked.", "levels_above_valence_band": {"(+2/+1)": {"VASP_eV": 0.33, "dft_eV": 0.34, "difference_as_percent_of_the_gap": 0.3}, "(+1/0)": {"VASP_eV": 0.8, "dft_eV": 0.81, "difference_as_percent_of_the_gap": 0.2}, "(0/−1)": {"VASP_eV": 2.09, "dft_eV": 2.1, "difference_as_percent_of_the_gap": 0.4}}, "formation_energy_from_the_elements_in_mid_gap": {"VASP_eV": 3.53, "dft_eV": 3.55, "difference_as_percent": 0.6}, "search_by_charge": {"+2": "It found no state more than 0.05 eV lower.", "+1": "It found no state more than 0.05 eV lower.", "0": "It found no state more than 0.05 eV lower.", "−1": "It found no state more than 0.05 eV lower."}}}, "HSE06": {"method": {"name": "HSE06 supercell at one k-point, with the atoms relaxed from where r²SCAN left them after a search in PBEsol, and corrected for its size, with r²SCAN's changes of energy in a larger supercell of 128 atoms", "program": "Our DFT code, after the semilocal runs in VASP 6.6.1, with our own scripts for the search, the relaxations and the size correction", "known_error": "As it's run here, against 33 measured levels of 4d and 5d metals on a site (21 in Si or Ge), this method was 0.12 eV off on average, or 10% of the gap (32% at worst), and mostly too high, where guessing mid-gap is 26% off. Any that it didn't find in the gap (6) count as at its edge. That passed our mark. The tests of the method as it's run here weren't blind: the calculation, and our rules for which values count, were refined after results on those cases had been seen, though nothing was fitted to them."}, "values": {"host_band_gap_eV": 2.42, "stable_charges": [2, 1, 0, -1], "transition_levels": [{"charges": "+2/+1", "above_valence_band_eV": 0.18, "below_conduction_band_eV": 2.24}, {"charges": "+1/0", "above_valence_band_eV": 0.66, "below_conduction_band_eV": 1.76}, {"charges": "0/-1", "above_valence_band_eV": 2.11, "below_conduction_band_eV": 0.31}], "capture_of_a_carrier": {"charge_before": 1, "captures": "electron", "zero_phonon_line_eV": 1.76, "relaxation_energy_eV": 0.29, "mean_phonon_energy_meV": 25, "huang_rhys_factor": 11.6, "classical_barrier_to_nonradiative_capture_eV": 1.82, "emission_peak_if_radiative_eV": 1.46, "emission_width_at_300_K_eV": 0.3}}}, "DD-RSH-CAM": {"method": {"name": "DD-RSH-CAM supercell at one k-point, with the atoms relaxed from where r²SCAN left them after a search in PBEsol, and corrected for its size, with r²SCAN's changes of energy in a larger supercell of 128 atoms", "program": "Our DFT code, after the semilocal runs in VASP 6.6.1, with our own scripts for the search, the relaxations and the size correction", "known_error": "As it's run here, against 31 measured levels of 4d and 5d metals on a site (21 in Si or Ge), this method was 0.17 eV off on average, or 13% of the gap (32% at worst), and mostly too high, where guessing mid-gap is 25% off. Any that it didn't find in the gap (6) count as at its edge. That passed our mark. It gave no value for 2 more. The tests of the method as it's run here weren't blind: the calculation, and our rules for which values count, were refined after results on those cases had been seen, though nothing was fitted to them."}, "values": {"host_band_gap_eV": 3.08, "stable_charges": [2, 1, 0, -1], "transition_levels": [{"charges": "+2/+1", "above_valence_band_eV": 0.33, "below_conduction_band_eV": 2.75}, {"charges": "+1/0", "above_valence_band_eV": 0.78, "below_conduction_band_eV": 2.3}, {"charges": "0/-1", "above_valence_band_eV": 2.49, "below_conduction_band_eV": 0.59}], "capture_of_a_carrier": {"charge_before": 1, "captures": "electron", "zero_phonon_line_eV": 2.3, "relaxation_energy_eV": 0.33, "mean_phonon_energy_meV": 26, "huang_rhys_factor": 12.8, "classical_barrier_to_nonradiative_capture_eV": 2.91, "emission_peak_if_radiative_eV": 1.97, "emission_width_at_300_K_eV": 0.32}}}}, "agreement": "The functionals r²SCAN, HSE06 and DD-RSH-CAM agree that this defect can turn positive (a donor level) or negative (an acceptor level), and that it is stable at a charge of +2, +1, 0 and −1. A level counts here however deep it is, and needn't dope the crystal. Of the levels that can be compared, (+1/0) differs most: r²SCAN, HSE06 and DD-RSH-CAM put it 33%, 27% and 25% of the way up their gaps, and differ by 8% of the gap. These results aren't independent: the hybrids start from r²SCAN's structures and spins, or from each other's, and try no other charge, and r²SCAN takes HSE06's band edges.", "formation_energy_from_the_elements_in_mid_gap": {"about": "The guest comes from its element at 0 K, and any atom that it replaces returns to its own, so no compound limits their chemical potentials. The Fermi level is in the middle of HSE06's gap, and each method has its own lowest charge there. The elements have r²SCAN's structures and magnetic orders in each method, but for weak moments and moves worth under 0.05 eV, and any change that r²SCAN found in a larger supercell is added in each. Unless it's noted otherwise, the r²SCAN and rev-vdW-DF2 values are VASP's, shifted by our DFT code's difference from it on single points in r²SCAN. The HSE06 value comes from the same code and supercells as its levels, with no dispersion forces. The rev-vdW-DF2 value comes from single points in VASP on r²SCAN's structures and spins, at each charge within 0.5 eV of the lowest in r²SCAN. HSE06's and rev-vdW-DF2's formation energies haven't been checked against measurements. HSE06's value rests on elemental Ir, and a hybrid is poorly suited to a metal with partly filled d bands.", "r²SCAN": {"program": "VASP, shifted towards our DFT code", "charge": 0, "energy_eV": 3.55}, "HSE06": {"program": "our DFT code", "charge": 0, "energy_eV": 3.33, "by_charge_with_fermi_level_at_valence_band_top_eV": {"+2": 2.48, "+1": 2.67, "0": 3.33, "−1": 5.44}}, "rev-vdW-DF2": {"program": "VASP, shifted towards our DFT code", "charge": 0, "energy_eV": 3.78}, "agreement": {"on_the_sign": "they agree", "spread_eV": 0.45, "spread_as_percent_of_the_mean_size": 13}}, "explaining_quantities": {"about": "These are for the first supercell, and the charges that came out stable, except those whose energy is only an estimate. Each functional relaxes from the last one's structure, and stops once it's predicted to gain under 8 meV more (16 in r²SCAN, after its first step), so distances may be a few hundredths of an Å off its own minimum, or still the last one's. One k-point can split bonds that should be equal, by as much as 6% for a soft centre in a narrow gap, and so a splitting of that size doesn't show a real distortion. A guest's move off its site may be false too. Orbitals are Kohn–Sham ones at the supercell's one k-point, which misses the band edges, and count from that functional's own valence-band top with no correction for the cell's charge, so they aren't transition levels. The nearest atoms needn't all be bonded.", "host_band_edges_on_r²SCAN's_structure_with_the_mean_potentials_aligned": {"r²SCAN": {"valence_band_top_eV": 0.0, "conduction_band_bottom_eV": 1.86}, "HSE06": {"valence_band_top_eV": -0.34, "conduction_band_bottom_eV": 2.08}}, "host_static_permittivity_in_r²SCAN_principal_values": [9.5, 9.5, 9.5], "r²SCAN": {"moments_and_shares": "within VASP's atomic spheres", "nearest_atoms_of_the_replaced_atom_Å": {"Se": [2.45, 2.45, 2.46, 2.46]}, "by_charge": {"+2": {"nearest_atoms_Å": {"Se": [2.41, 2.41, 2.41, 2.42]}, "guest_off_its_site_Å": 0.04, "largest_move_of_a_host_atom_Å": 0.13, "the_cell's_moment_μB": 1, "moment_on_the_guest_μB": 0.55, "highest_filled_orbital": {"eV": -0.06, "percent_on_the_guest": 43}, "lowest_empty_orbital": {"eV": 0.54, "percent_on_the_guest": 49}}, "+1": {"is_settled": false, "nearest_atoms_Å": {"Se": [2.43, 2.43, 2.48, 2.48]}, "guest_off_its_site_Å": 0.02, "largest_move_of_a_host_atom_Å": 0.08, "the_cell's_moment_μB": 2, "moment_on_the_guest_μB": 1.17, "highest_filled_orbital": {"eV": 0.3, "percent_on_the_guest": 44}, "lowest_empty_orbital": {"eV": 0.74, "percent_on_the_guest": 47}}, "0": {"nearest_atoms_Å": {"Se": [2.5, 2.5, 2.5, 2.5]}, "guest_off_its_site_Å": 0.03, "largest_move_of_a_host_atom_Å": 0.06, "the_cell's_moment_μB": 3, "moment_on_the_guest_μB": 1.78, "highest_filled_orbital": {"eV": 0.65, "percent_on_the_guest": 43}, "lowest_empty_orbital": {"eV": 1.68, "percent_on_the_guest": 72}}, "-1": {"nearest_atoms_Å": {"Se": [2.44, 2.45, 2.55, 2.55]}, "guest_off_its_site_Å": 0.35, "largest_move_of_a_host_atom_Å": 0.21, "the_cell's_moment_μB": 2, "moment_on_the_guest_μB": 1.26, "highest_filled_orbital": {"eV": 1.33, "percent_on_the_guest": 72}, "lowest_empty_orbital": {"eV": 2.42, "percent_on_the_guest": 63}}}}, "HSE06": {"moments_and_shares": "Hirshfeld's and Voronoi's, in our DFT code", "nearest_atoms_of_the_replaced_atom_Å": {"Se": [2.45, 2.45, 2.46, 2.46]}, "by_charge": {"+2": {"nearest_atoms_Å": {"Se": [2.38, 2.38, 2.39, 2.39]}, "guest_off_its_site_Å": 0.06, "largest_move_of_a_host_atom_Å": 0.15, "the_cell's_moment_μB": 1, "moment_on_the_guest_μB": 0.56, "highest_filled_orbital": {"eV": -0.17, "percent_on_the_guest": 27}, "lowest_empty_orbital": {"eV": 1.11, "percent_on_the_guest": 39}}, "+1": {"nearest_atoms_Å": {"Se": [2.4, 2.4, 2.45, 2.45]}, "guest_off_its_site_Å": 0.01, "largest_move_of_a_host_atom_Å": 0.1, "the_cell's_moment_μB": 2, "moment_on_the_guest_μB": 1.22, "highest_filled_orbital": {"eV": 0.2, "percent_on_the_guest": 30}, "lowest_empty_orbital": {"eV": 1.31, "percent_on_the_guest": 40}}, "0": {"nearest_atoms_Å": {"Se": [2.47, 2.47, 2.48, 2.48]}, "guest_off_its_site_Å": 0.02, "largest_move_of_a_host_atom_Å": 0.03, "the_cell's_moment_μB": 3, "moment_on_the_guest_μB": 1.92, "highest_filled_orbital": {"eV": 0.57, "percent_on_the_guest": 31}, "lowest_empty_orbital": {"eV": 2.41, "percent_on_the_guest": 55}}, "-1": {"nearest_atoms_Å": {"Se": [2.43, 2.43, 2.53, 2.53]}, "guest_off_its_site_Å": 0.37, "largest_move_of_a_host_atom_Å": 0.2, "the_cell's_moment_μB": 2, "moment_on_the_guest_μB": 1.36, "highest_filled_orbital": {"eV": 1.23, "percent_on_the_guest": 55}, "lowest_empty_orbital": {"eV": 3.18, "percent_on_the_guest": 42}}}}, "DD-RSH-CAM": {"moments_and_shares": "Hirshfeld's and Voronoi's, in our DFT code", "nearest_atoms_of_the_replaced_atom_Å": {"Se": [2.45, 2.45, 2.46, 2.46]}, "by_charge": {"+2": {"nearest_atoms_Å": {"Se": [2.37, 2.37, 2.38, 2.39]}, "guest_off_its_site_Å": 0.08, "largest_move_of_a_host_atom_Å": 0.17, "the_cell's_moment_μB": 1, "moment_on_the_guest_μB": 0.61, "highest_filled_orbital": {"eV": -0.24, "percent_on_the_guest": 21}, "lowest_empty_orbital": {"eV": 1.55, "percent_on_the_guest": 38}}, "+1": {"nearest_atoms_Å": {"Se": [2.4, 2.4, 2.45, 2.45]}, "guest_off_its_site_Å": 0.01, "largest_move_of_a_host_atom_Å": 0.11, "the_cell's_moment_μB": 2, "moment_on_the_guest_μB": 1.31, "highest_filled_orbital": {"eV": 0.13, "percent_on_the_guest": 25}, "lowest_empty_orbital": {"eV": 1.69, "percent_on_the_guest": 38}}, "0": {"nearest_atoms_Å": {"Se": [2.48, 2.48, 2.48, 2.48]}, "guest_off_its_site_Å": 0.02, "largest_move_of_a_host_atom_Å": 0.03, "the_cell's_moment_μB": 3, "moment_on_the_guest_μB": 2.02, "highest_filled_orbital": {"eV": 0.47, "percent_on_the_guest": 25}, "lowest_empty_orbital": {"eV": 3.1, "percent_on_the_guest": 55}}, "-1": {"nearest_atoms_Å": {"Se": [2.41, 2.42, 2.52, 2.52]}, "guest_off_its_site_Å": 0.38, "largest_move_of_a_host_atom_Å": 0.2, "the_cell's_moment_μB": 2, "moment_on_the_guest_μB": 1.43, "highest_filled_orbital": {"eV": 1.26, "percent_on_the_guest": 53}, "lowest_empty_orbital": {"eV": 3.86, "percent_on_the_guest": 38}}}}}, "structure": {"host": {"relaxed_in": "r²SCAN", "relaxed_by": "our DFT code", "cell": {"a": 5.667}, "sites": [["Zn", "4a", 0, 0, 0], ["Se", "4c", 0.25, 0.25, 0.25]], "starting_structure": "a measured one from the Crystallography Open Database"}, "defect_in_r²SCAN": {"supercell_vectors_Å": [[-8.5, 0.0, 8.5], [0.0, 8.5, 8.5], [-8.5, 8.5, 0.0]], "the_16_nearest_atoms_from_the_guest_by_charge_Å": {"+2": [["Se", 1.39, -1.4, -1.38], ["Se", -1.38, -1.4, 1.39], ["Se", 1.44, 1.28, 1.44], ["Se", -1.44, 1.3, -1.45], ["Zn", 2.87, 2.82, -0.05], ["Zn", -0.05, 2.82, 2.88], ["Zn", -2.88, 2.82, 0.04], ["Zn", 0.04, 2.82, -2.88], ["Zn", -2.87, -2.88, -0.06], ["Zn", 2.87, -2.88, 0.06], ["Zn", -2.88, 0.05, 2.88], ["Zn", -0.06, -2.88, -2.87], ["Zn", 0.06, -2.88, 2.87], ["Zn", 2.88, 0.05, -2.88], ["Zn", 2.91, -0.12, 2.91], ["Zn", -2.91, -0.11, -2.91]], "+1, not settled": [["Se", 1.36, -1.45, -1.39], ["Se", -1.38, -1.45, 1.38], ["Se", 1.41, 1.46, 1.42], ["Se", -1.42, 1.45, -1.43], ["Zn", 2.81, 0.06, -2.83], ["Zn", -2.83, 0.06, 2.82], ["Zn", 2.84, 0.02, 2.85], ["Zn", 2.85, -2.85, 0.05], ["Zn", -2.85, 0.02, -2.86], ["Zn", -2.86, -2.84, -0.06], ["Zn", 0.05, -2.85, 2.86], ["Zn", -0.07, -2.85, -2.87], ["Zn", 2.84, 2.9, -0.03], ["Zn", -2.86, 2.9, 0.02], ["Zn", -0.04, 2.9, 2.85], ["Zn", 0.02, 2.9, -2.86]], "0": [["Se", 1.45, -1.43, -1.45], ["Se", -1.45, -1.43, 1.45], ["Se", 1.44, 1.45, 1.44], ["Se", -1.44, 1.45, -1.44], ["Zn", 2.85, -2.82, 0.01], ["Zn", -0.01, -2.82, -2.85], ["Zn", 0.01, -2.82, 2.85], ["Zn", -2.85, -2.82, -0.01], ["Zn", -2.84, 0.03, 2.84], ["Zn", 2.84, 0.03, -2.84], ["Zn", 2.84, 0.02, 2.84], ["Zn", -2.84, 0.02, -2.84], ["Zn", -0.01, 2.87, 2.84], ["Zn", 2.84, 2.87, -0.01], ["Zn", -2.84, 2.87, 0.0], ["Zn", 0.0, 2.87, -2.84]], "-1": [["Se", 1.56, 1.04, 1.56], ["Se", -1.56, 1.06, -1.56], ["Se", -1.35, -1.68, 1.36], ["Se", 1.36, -1.68, -1.35], ["Zn", -2.84, 2.46, -0.04], ["Zn", 2.85, 2.45, 0.05], ["Zn", 0.05, 2.45, 2.85], ["Zn", -0.04, 2.46, -2.85], ["Zn", -2.8, -0.37, 2.81], ["Zn", 2.81, -0.38, -2.8], ["Zn", -2.89, -0.4, -2.89], ["Zn", 2.9, -0.4, 2.9], ["Zn", -2.78, -3.13, 0.04], ["Zn", 0.04, -3.13, -2.78], ["Zn", 2.79, -3.13, -0.03], ["Zn", -0.03, -3.13, 2.79]]}}}, "notes": {"on all the methods": ["Charges from +3 to −3 were calculated, in a supercell of 54 atoms whose images lie 12.0 Å apart. There, at one mean-value k-point, away from Γ, VASP relaxed 65 defect structures with PBEsol, and then, with r²SCAN, the best at each charge that the defect held. A relaxation stops, often at its first step in the second functional, once it is predicted to gain under 4 meV more in the first or 8 meV in the second (16 after its first step), and that gain is counted. One that runs out of steps may have up to 50 meV left. The size correction (after Kumagai and Oba) uses a static permittivity of 9.5. Of the structures in PBEsol, 32 began from random distortions, at charges of +3, +2, +1, 0, −1 and −2. Where PBEsol left other forms near the best there, the lowest few were relaxed in r²SCAN too. Last, two in PBEsol began from the best structure of a nearby charge. That stage, with its finds carried to nearby charges, lowered the first supercell's own state by 0.08 eV at −2.", "Only the nearest neighbours are listed, so longer bonds may be left out.", "Every value leaves out spin–orbit coupling, which in r²SCAN narrows the host's gap by 0.12 eV (7%). It is strong in the 5d shell of Ir, so any level or spin that involves that shell is less sure.", "The host was relaxed with its symmetry kept. On a coarser k-mesh that both codes took, VASP's gap with the supercell's PAW files differs from our DFT code's in HSE06 by −0.020 eV (−0.8%), and in DD-RSH-CAM by −0.033 eV (−1.1%).", "DD-RSH-CAM's share of exact exchange comes from the electronic permittivity in r²SCAN, and wasn't made self-consistent. Fitted to the screening in the random-phase approximation on r²SCAN's bands, its inverse range is 1.23 Å⁻¹.", "The search can still miss a lower structure. In 91 settled defects of a random sample, twelve further random starting structures at each charge that they held lowered the least energy at some Fermi level by over 0.1 eV in 11, in r²SCAN's first supercell. The median of those falls was 0.4 eV (17% of the gap), and the largest 1.9 eV. Counting unstable charges too, 27 of 424 states fell by over 0.1 eV. This record's values include no such further random structures.", "At a charge of −2, the stage with random starts replaced the search's earlier state, for a gain of under 0.5 eV. That earlier state didn't go on to any larger supercell or hybrid, where it could be the lower. ", "To scale any error here, 0.1 eV is 4.1% of this crystal's gap in HSE06. The tests and other runs of ours that the methods' notes cite mostly used earlier builds of the programs."], "on r²SCAN": ["Aligned by the mean electrostatic potential, HSE06's valence-band top lies 0.34 eV below r²SCAN's, and its conduction-band bottom 0.22 eV above r²SCAN's, whose gap is 1.86 eV with the supercell's settings. Unless it is said below, a deep level stays put while those edges move, so its depth changes by that edge's shift.", "With r²SCAN, VASP also relaxed the states that are stable or nearly so in a larger supercell, of 128 atoms whose images lie 16.0 Å apart, and corrected them likewise. That changed their energies by +0.06 eV at +2, +0.08 eV at +1, 0.00 eV at 0, +0.08 eV at −1 and +0.13 eV at −2. The results include those changes, while the structures and the relaxation that follows a capture are the first cell's. Any other charge takes the change of the nearest one that was repeated. Counting from the valence-band top, the first cell alone gave (+2/+1) at 0.31 eV; (+1/0) at 0.88 eV; (0/−1) at 2.01 eV.", "At a charge of +1, with two unpaired electrons and 73% of the atoms' spin on one Ir, it has 4 Se at 2.43 to 2.48 Å, where Zn had 4 Se at 2.45 Å. At a charge of 0, with three unpaired electrons and 75% of the atoms' spin on one Ir, it has 4 Se at 2.50 Å, where Zn had 4 Se at 2.45 Å. At a charge of +2, with one unpaired electron and 70% of the atoms' spin on one Ir, it has 4 Se at 2.41 Å, where Zn had 4 Se at 2.45 Å. At a charge of −1, with two unpaired electrons and 79% of the atoms' spin on one Ir, it has 4 Se at 2.44 to 2.55 Å, where Zn had 4 Se at 2.45 Å, and lies 0.4 Å off the site.", "At a charge of +1 the defect can capture an electron from the conduction-band bottom, which frees 1.62 eV. The atoms then move, by 2.1 amu^½ Å in mass-weighted distance, and give 0.23 eV to phonons, so the emission peaks at 1.39 eV. Of that relaxation, 0.08 eV is the correction for the cell's size, mostly for the ions' polarisation beyond it. The motion and its forces are only those within the cell. By the forces that set off that motion, the phonons' mean energy is 23 meV, and so the Huang–Rhys factor is 9.8. That makes the band 0.17 eV wide at half its height in the cold, and 0.26 eV at 300 K. The two states' parabolas cross 2.1 eV up, which is the classical barrier to capture without light. Any error in HSE06's gap passes into these energies. Stiff modes rule the phonons' mean energy, so the Huang–Rhys factor is a lower bound. This isn't the light of a transition within Ir's own d or f shells, which wasn't calculated. In our tests of an earlier version of this method in GaN, emission peaks were 0.15 to 0.9 eV too low, or 4 to 26% of its gap.", "Where Ir has a partly filled d or f shell, its levels are less sure, since r²SCAN misplaces such a shell. The spin isn't settled, since in the first supercell, with no unpaired electrons the charge of +1 lies only about 0.07 eV higher than with two.", "With the Fermi level at the valence-band top, the formation energy is 10.52 eV at a charge of −3. By these runs that charge is never stable, and in a larger cell the defect may not keep it.", "At a charge of +3, where it isn't stable, the last carriers may be the band's own, which only so small a cell holds near the defect. The size correction reaches 1.7 eV in the first supercell, so the energy at a charge of +3 is less sure. The level (+2/+1) lies inside r²SCAN's own valence band, and would leave the gap if it moved with that edge to HSE06's. HSE06 often makes so wide a gap too narrow, by a few tenths of an eV or, in the widest, by over 2 eV, so levels may lie further from one edge or both than is given, and one just inside the true gap may be missed. The edges' error also passes into the formation energies of charged states, and of those with a shallow or localised carrier.", "The chemical potentials rest on energies at 0 K in r²SCAN, by our DFT code, of the elements, the host and any competing phases, each relaxed within its symmetry and searched for lower magnetic states in small cells. Those phases were picked from lists of known and predicted crystals by earlier calculations and learned potentials' estimates, so one may have been missed. Unmeasured cells that seem to be only the host with a little of the guest weren't counted."], "on HSE06": ["Our DFT code then relaxed the perfect cell and eight of the defect's structures in HSE06, on the same lattice. The perfect cell's atoms hardly moved. The valence-band top is the perfect cell's highest level, moved by HSE06's step from its k-point to the true top, and the gap of 2.4 eV is HSE06's by our DFT code.", "At each structure's end our DFT code searched for a lower electronic state, with the net spin free. The atoms were held in that search, so it can miss a state that is lower only once they have moved. For the states that count it found none more than 0.03 eV lower.", "With r²SCAN, VASP also relaxed the states that are stable or nearly so in a larger supercell, of 128 atoms whose images lie 16.0 Å apart, and corrected them likewise. That changed their energies by +0.06 eV at +2, +0.08 eV at +1, 0.00 eV at 0, +0.08 eV at −1 and +0.13 eV at −2. HSE06 wasn't run in that cell, and its energies at those charges are given the same changes. Any other charge takes the change of the nearest one that was repeated.", "As the Fermi level rises through the gap, the defect's charge goes from +2 to +1, then 0, then −1. (+2/+1) lies 0.18 eV above the valence-band top and 2.24 eV below the conduction-band bottom. (+1/0) lies 0.66 eV above the valence-band top and 1.76 eV below the conduction-band bottom. (0/−1) lies 2.11 eV above the valence-band top and 0.31 eV below the conduction-band bottom.", "Counting from the valence-band top, the study from r²SCAN's energies, in the same gap, has (+2/+1) at 0.33 eV; (+1/0) at 0.80 eV; (0/−1) at 2.09 eV.", "At a charge of +1, with two unpaired electrons and 60% of the atoms' spin on one Ir, it has 4 Se at 2.40 to 2.45 Å, where Zn had 4 Se at 2.45 Å. At a charge of +2, with one unpaired electron and 56% of the atoms' spin on one Ir, it has 4 Se at 2.38 Å, where Zn had 4 Se at 2.45 Å. At a charge of 0, with three unpaired electrons and 64% of the atoms' spin on one Ir, it has 4 Se at 2.47 Å, where Zn had 4 Se at 2.45 Å. At a charge of −1, with two unpaired electrons and 68% of the atoms' spin on one Ir, it has 4 Se at 2.43 to 2.53 Å, where Zn had 4 Se at 2.45 Å, and lies 0.4 Å off the site.", "The defect's own relaxation in HSE06 gained 0.04 eV at +3, 0.03 eV at +2, 0.02 eV at +1, 0.02 eV at 0, 0.01 eV at −1, 0.02 eV at −2 and 0.02 eV at −3.", "At a charge of +1 the defect can capture an electron from the conduction-band bottom, which frees 1.76 eV. The atoms then move, by 2.4 amu^½ Å in mass-weighted distance, and give 0.29 eV to phonons, so the emission peaks at 1.46 eV. Of that relaxation, 0.09 eV is the correction for the cell's size, mostly for the ions' polarisation beyond it. The motion and its forces are only those within the cell. By the forces that set off that motion, the phonons' mean energy is 25 meV, and so the Huang–Rhys factor is 12. That makes the band 0.20 eV wide at half its height in the cold, and 0.30 eV at 300 K. The two states' parabolas cross 1.8 eV up, which is the classical barrier to capture without light. Any error in HSE06's gap passes into these energies. Stiff modes rule the phonons' mean energy, so the Huang–Rhys factor is a lower bound. This isn't the light of a transition within Ir's own d or f shells, which wasn't calculated. This hybrid's light, as it's calculated here, wasn't checked against measurement.", "Where Ir has a partly filled d or f shell, its levels are less sure, since its starting structures and spins come from semilocal functionals, and a hybrid too can misplace such a shell. That near the valence-band top, and at so high a charge, (+2/+1) may not lie in the gap at all, given the error of the correction for the cell's size.", "HSE06 often makes so wide a gap too narrow, by a few tenths of an eV or, in the widest, by over 2 eV, so levels may lie further from one edge or both than is given, and one just inside the true gap may be missed."], "on DD-RSH-CAM": ["Our DFT code then relaxed the perfect cell and eight of the defect's structures in DD-RSH-CAM, on the same lattice. The perfect cell's atoms hardly moved. The valence-band top is the perfect cell's highest level, moved by DD-RSH-CAM's step from its k-point to the true top, and the gap of 3.1 eV is DD-RSH-CAM's by our DFT code. DD-RSH-CAM's share of exact exchange falls from 100% at short range to 16% at long range, which is the inverse of the crystal's electronic permittivity, and is half way between at 0.4 Å.", "At each structure's end our DFT code searched for a lower electronic state, with the net spin free. The atoms were held in that search, so it can miss a state that is lower only once they have moved. For the states that count it found none more than 0.03 eV lower.", "With r²SCAN, VASP also relaxed the states that are stable or nearly so in a larger supercell, of 128 atoms whose images lie 16.0 Å apart, and corrected them likewise. That changed their energies by +0.06 eV at +2, +0.08 eV at +1, 0.00 eV at 0, +0.08 eV at −1 and +0.13 eV at −2. DD-RSH-CAM wasn't run in that cell, and its energies at those charges are given the same changes. Any other charge takes the change of the nearest one that was repeated.", "As the Fermi level rises through the gap, the defect's charge goes from +2 to +1, then 0, then −1. (+2/+1) lies 0.33 eV above the valence-band top and 2.75 eV below the conduction-band bottom. (+1/0) lies 0.78 eV above the valence-band top and 2.30 eV below the conduction-band bottom. (0/−1) lies 2.49 eV above the valence-band top and 0.59 eV below the conduction-band bottom.", "Counting from the valence-band top, the study from r²SCAN's energies, in HSE06's gap of 2.4 eV, has (+2/+1) at 0.33 eV; (+1/0) at 0.80 eV; (0/−1) at 2.09 eV. That puts (+2/+1) 2.09 eV, (+1/0) 1.62 eV and (0/−1) 0.33 eV below HSE06's conduction-band bottom.", "At a charge of +1, with two unpaired electrons and 65% of the atoms' spin on one Ir, it has 4 Se at 2.40 to 2.45 Å, where Zn had 4 Se at 2.45 Å. At a charge of +2, with one unpaired electron and 60% of the atoms' spin on one Ir, it has 4 Se at 2.38 Å, where Zn had 4 Se at 2.45 Å. At a charge of 0, with three unpaired electrons and 67% of the atoms' spin on one Ir, it has 4 Se at 2.48 Å, where Zn had 4 Se at 2.45 Å. At a charge of −1, with two unpaired electrons and 71% of the atoms' spin on one Ir, it has 4 Se at 2.41 to 2.52 Å, where Zn had 4 Se at 2.45 Å, and lies 0.4 Å off the site.", "The defect's own relaxation in DD-RSH-CAM gained 0.06 eV at +3, 0.05 eV at +2, 0.03 eV at +1, 0.01 eV at 0, 0.01 eV at −1, 0.04 eV at −2 and 0.04 eV at −3.", "At a charge of +1 the defect can capture an electron from the conduction-band bottom, which frees 2.30 eV. The atoms then move, by 2.5 amu^½ Å in mass-weighted distance, and give 0.33 eV to phonons, so the emission peaks at 1.97 eV. Of that relaxation, 0.09 eV is the correction for the cell's size, mostly for the ions' polarisation beyond it. The motion and its forces are only those within the cell. By the forces that set off that motion, the phonons' mean energy is 26 meV, and so the Huang–Rhys factor is 13. That makes the band 0.22 eV wide at half its height in the cold, and 0.32 eV at 300 K. The two states' parabolas cross 2.9 eV up, which is the classical barrier to capture without light. Any error in DD-RSH-CAM's gap passes into these energies. Stiff modes rule the phonons' mean energy, so the Huang–Rhys factor is a lower bound. This isn't the light of a transition within Ir's own d or f shells, which wasn't calculated. This hybrid's light, as it's calculated here, wasn't checked against measurement.", "Where Ir has a partly filled d or f shell, its levels are less sure, since its starting structures and spins come from semilocal functionals, and a hybrid too can misplace such a shell."]}, "run_times": ["HSE06 single point, with a search for lower states, in our DFT code (54 atoms): 17 s on one H100.", "HSE06 relaxation, with a search for lower states, in our DFT code (54 atoms): 15 s on one H200.", "HSE06 band edges of the host in our DFT code (2 atoms): 7 s on 16 vCPUs (AMD EPYC).", "HSE06 relaxation, with a search for lower states, in our DFT code, 8 runs (54 atoms): 384 to 1,268 s each on 8 vCPUs (AMD EPYC, Intel Xeon).", "DD-RSH-CAM single point, with a search for lower states, in our DFT code (54 atoms): 27 s on one H200.", "DD-RSH-CAM relaxation, with a search for lower states, in our DFT code (54 atoms): 15 s on one H200.", "DD-RSH-CAM band edges of the host in our DFT code (2 atoms): 10 s on 16 vCPUs (AMD EPYC).", "DD-RSH-CAM relaxation, with a search for lower states, in our DFT code, 8 runs (54 atoms): 488 to 1,890 s each on 8 vCPUs (AMD EPYC, Intel Xeon).", "HSE06 single point, with a search for lower states, in our DFT code (54 atoms): 492 s on 8 vCPUs (Intel Xeon).", "DD-RSH-CAM single point, with a search for lower states, in our DFT code (54 atoms): 342 s on 8 vCPUs (AMD EPYC).", "HSE06 single point of a reference in our DFT code, 2 runs (1 to 2 atoms): 16 to 24 s each on 8 vCPUs (AMD EPYC).", "r²SCAN single point, with a search for lower states, in our DFT code, 5 runs (54 atoms): 65 to 310 s each on 8 vCPUs (AMD EPYC, Intel Xeon).", "r²SCAN single point of a reference in our DFT code, 2 runs (1 to 2 atoms): 5 to 10 s each on 8 vCPUs (AMD EPYC)."]}